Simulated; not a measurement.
{"guest": "B", "face": "Ir(100)", "about": "B on the face and between the atoms under it. That bears on whether it gathers at the face of a growing film of Ir, or is buried in it. The real clean face rebuilds into a denser layer, for which this cell has no room.", "coverage": "1 B atom in the cell, or 1.7 on each nm²", "method": "Plane-wave PAW DFT in VASP 6.6.1, with its usual datasets at 450 eV. rev-vdW-DF2 made the structures, from the proposals of the learned potential PET-MAD. RPBE, BEEF-vdW and r²SCAN+rVV10 are single points on those, with all lengths scaled to each one's own lattice. The face is an ideal one, in a small cell with no other defect, and energies are electronic unless they say otherwise. The slab is Ir48, 9.6 Å thick with its lowest 16 atoms held, in a cell of 0.60 nm² by 23.2 Å. Its k-mesh is 3×3 for structures and 5×5 for energies, which are extrapolated from a Gaussian smearing of 0.2 eV, and have a dipole correction. The slab's runs have no spin, and each state was tested for a magnet from one start in rev-vdW-DF2. Against rev-vdW-DF2's, lengths are +0.7% in RPBE, +0.6% in BEEF-vdW, -0.4% in r²SCAN+rVV10. A depth is measured from the surface that a ball of radius 4 Å traces as it rolls over the film's nuclei. An atom is on the face where that is negative, shallow down to 2.15 Å, and deep from there to 4.3 Å.", "search": "PET-MAD relaxed 48 starts of the atom, on the face and under it, and found 6 minima that leave the other atoms on their sites. DFT relaxed the lowest few of each zone, and also started in up to three shallow holes where PET-MAD has no minimum. A zone's state is the lowest that ended there. Any structure in which whole planes of the film had slid was set aside, even if lower, since these values are for the unfaulted film. PET-MAD then tried 96 bands between near minima, and 48 pushes of the atom. A top is the highest saddle that DFT converged on the lowest route that was found between two states, and was followed down on both sides. A route may begin at any site on the face whose depth is less than −0.8 Å, since moves along the face are taken to be easier. A lower state or route may exist, and a hop this near the face needn't have the bulk's barrier. Last, as a test, each buried state with a film atom over 0.6 Å off its clean site was shaken at random, by about 0.08 Å an atom, and relaxed again. One such shake can miss an unstable state.", "known_errors": ["Our check against measurements, mostly quoted ones, had only lone atoms in pure metals, with no halogen and only two on a lattice site. It added the interstitials' zero-point energies. For the deepest H's energy against the enthalpy of solution in the bulk, in 14 cases (H), rev-vdW-DF2 was off by a mean 0.11 eV (24% of their mean size), and by 21% in the changes between them, which met our mark. The first figure is 42% in RPBE, 52% in BEEF-vdW and 23% in r²SCAN+rVV10. For the face's state against the deepest, beside the enthalpy of segregation, in 15 cases (C, S, Si and H), rev-vdW-DF2 was off by a mean 0.29 eV (23% of their mean size), and by 56% in the changes between them, which missed our mark. The first figure is 25% in RPBE, 25% in BEEF-vdW and 30% in r²SCAN+rVV10. Those on a lattice site were off by 0.70 eV (50%) and 0.75 eV (79%), against measurements that we had marked beforehand as weak.", "For the barriers against measured ones, most of which are of diffusion in the bulk and were set beside the inner hop's, in 15 cases (C, H, N and O), rev-vdW-DF2 was off by a mean 0.24 eV (18% of their mean size), and by 34% in the changes between them, which missed our mark. The first figure is 17% in RPBE, 19% in BEEF-vdW and 19% in r²SCAN+rVV10.", "In random samples, the differences between a case's states and tops moved by a mean 0.01 eV (1% of their mean size) and at most 0.10 eV, in 174 cases, with two more k-points each way in rev-vdW-DF2. Lone atoms' formation energies then moved by a mean 0.01 eV (1% of their mean size) and at most 0.14 eV, in 171 cases. The Bader charges' grid wasn't tested.", "Our DFT code, a second code with its own datasets, differed on the energies between states and tops by a mean 0.02 eV (1% of their mean size) and at most 0.14 eV, in 122 cases, and in r²SCAN+rVV10 by a mean 0.02 eV (1% of their mean size) and at most 0.15 eV, in 122 cases. It didn't repeat the formation energies.", "On lattice sites, a larger slab moved those differences in rev-vdW-DF2 by a mean 0.11 eV (13% of their mean size) and at most 0.53 eV, in 18 cases, and the formation energies by a mean 0.09 eV (5% of their mean size) and at most 0.59 eV, in 20 cases.", "Between the atoms, a larger slab moved those differences in rev-vdW-DF2 by a mean 0.08 eV (4% of their mean size) and at most 0.37 eV, in 9 cases, and the formation energies by a mean 0.05 eV (4% of their mean size) and at most 0.20 eV, in 9 cases.", "With three times the starts, on the same potential, 1 of 119 states and 1 of 15 tops were new or over 0.05 eV lower."], "states": {"on the face": {"formation_energy_eV": {"from": "BH3 less 3/2 H2, in the gas", "rev-vdW-DF2": -2.47, "RPBE": -2.22, "BEEF-vdW": -2.22, "r²SCAN+rVV10": -2.63, "range": "0.41 eV, 17% of their mean size", "signs": "agree"}, "in_rev-vdW-DF2": {"depth_Å": -1.16, "height_over_the_clean_face's_outermost_atoms_Å": 0.75, "nearest_neighbours_Å": {"Ir": [2.1, 2.1, 2.1, 2.1]}, "bader_charge_e": 0.23, "largest_move_of_a_film_atom_Å": 0.1, "strain_energy_of_the_film_without_its_guests_on_the_structures_mesh_eV": 0.24, "wavenumbers_cm-1": "379 570 573", "it_and_its_neighbours_Å": "B 0.00 0.00 0.75; Ir 0.00 -1.99 0.08; Ir 0.00 1.99 0.08; Ir -1.99 0.00 0.08; Ir 1.99 0.00 0.08"}}, "shallow": {"formation_energy_eV": {"from": "BH3 less 3/2 H2, in the gas", "rev-vdW-DF2": -0.47, "RPBE": -0.36, "BEEF-vdW": -0.44, "r²SCAN+rVV10": -0.47, "range": "0.11 eV, 25% of their mean size", "signs": "agree"}, "energy_over_that_on_the_face_eV": {"rev-vdW-DF2": 2.0, "RPBE": 1.86, "BEEF-vdW": 1.78, "r²SCAN+rVV10": 2.17, "range": "0.39 eV, 20% of their mean size", "signs": "agree"}, "in_rev-vdW-DF2": {"depth_Å": 0.88, "height_over_the_clean_face's_outermost_atoms_Å": -0.66, "nearest_neighbours_Å": {"Ir": [1.97, 2.12, 2.23, 2.23, 2.41]}, "bader_charge_e": 0.54, "largest_move_of_a_film_atom_Å": 1.32, "strain_energy_of_the_film_without_its_guests_on_the_structures_mesh_eV": 2.26, "wavenumbers_cm-1": "221 335 748", "it_and_its_neighbours_Å": "B 0.00 0.00 -0.66; Ir 0.00 -0.92 1.08; Ir 0.00 1.79 -1.80; Ir -1.92 -0.16 -1.79; Ir 1.92 -0.16 -1.79; Ir 0.00 -2.10 -1.84"}}, "deep": {"formation_energy_eV": {"from": "BH3 less 3/2 H2, in the gas", "rev-vdW-DF2": -0.41, "RPBE": -0.28, "BEEF-vdW": -0.39, "r²SCAN+rVV10": -0.34, "range": "0.13 eV, 37% of their mean size", "signs": "agree"}, "energy_over_that_on_the_face_eV": {"rev-vdW-DF2": 2.05, "RPBE": 1.94, "BEEF-vdW": 1.83, "r²SCAN+rVV10": 2.29, "range": "0.46 eV, 23% of their mean size", "signs": "agree"}, "in_rev-vdW-DF2": {"depth_Å": 3.31, "height_over_the_clean_face's_outermost_atoms_Å": -3.68, "nearest_neighbours_Å": {"Ir": [2.06, 2.06, 2.06, 2.06, 2.09, 2.11]}, "bader_charge_e": 0.36, "largest_move_of_a_film_atom_Å": 0.23, "strain_energy_of_the_film_without_its_guests_on_the_structures_mesh_eV": 1.04, "wavenumbers_cm-1": "625 695 697", "it_and_its_neighbours_Å": "B 0.00 0.00 -3.68; Ir 0.00 -2.06 -3.73; Ir 0.00 2.06 -3.73; Ir 2.06 0.00 -3.73; Ir -2.06 0.00 -3.73; Ir 0.00 0.00 -1.60; Ir 0.00 0.00 -5.79"}}}, "barriers": {"rates": "By transition-state theory for one atom, at kT/h over the highest in free energy of the top and the two states, with no tunnelling or count of equivalent paths. Only that atom vibrates, harmonically and as in rev-vdW-DF2, with modes under 50 cm⁻¹ raised to that. At a top it has the two modes across its own motion.", "°C": [200, 300, 400], "from the face to the shallow state": "rev-vdW-DF2's band along the straight way found no saddle, so any is too slight for it to resolve. The barrier is then about the rise from the lower state to the higher, and the way back is nearly free.", "from the shallow state to the deep state": {"route": "PET-MAD's route has 5 saddles, of which DFT tried the highest 4. DFT tried the tops of 3 routes.", "inward": {"no_single_barrier_or_rate": "In rev-vdW-DF2 on the structures' mesh, the route passes a minimum 1.97 eV under this state, at a depth of -1.2 Å, from which it has to climb 3.92 eV. That minimum would hold the atom, and the top's height wouldn't give the time that this way takes.", "top_over_this_state_eV": {"rev-vdW-DF2": 1.89, "RPBE": 1.5, "BEEF-vdW": 1.74, "r²SCAN+rVV10": 1.72, "range": "0.39 eV, 23% of their mean size"}}, "outward": {"no_single_barrier_or_rate": "On PET-MAD the route passes a minimum 2.3 eV under this state, at a depth of -1.1 Å, from which it has to climb 2.2 eV. If it is that deep, it would hold the atom, and the top's height wouldn't give the time that this way takes.", "top_over_this_state_eV": {"rev-vdW-DF2": 1.84, "RPBE": 1.43, "BEEF-vdW": 1.69, "r²SCAN+rVV10": 1.59, "range": "0.41 eV, 25% of their mean size"}}, "top_in_rev-vdW-DF2": {"depth_Å": 0.34, "height_over_the_clean_face's_outermost_atoms_Å": -0.25, "nearest_neighbours_Å": {"Ir": [1.99, 2.09, 2.12, 2.17]}, "bader_charge_e": 0.54, "largest_move_of_a_film_atom_Å": 1.84, "strain_energy_of_the_film_without_its_guests_on_the_structures_mesh_eV": 4.42, "wavenumbers_cm-1": "523 666", "it_and_its_neighbours_Å": "B 0.00 0.00 -0.25; Ir -0.55 1.28 1.17; Ir -1.41 -1.55 -0.22; Ir 1.36 0.22 -1.86; Ir 1.24 -1.77 -0.06"}, "minima_on_its_two_sides_in_rev-vdW-DF2": {"outer": {"is": "with one of the film's atoms moved by over 1.5 Å", "depth_Å": -0.39, "eV_against_the_top_on_the_structures_mesh": -0.75}, "inner": {"is": "with one of the film's atoms moved by over 1.5 Å", "depth_Å": 1.3, "eV_against_the_top_on_the_structures_mesh": -0.31}}}}, "notes_on_the_results": {"doubts": ["The shallow state has one of the film's atoms 1.3 Å off its site, so its energy includes that rearrangement."]}, "run_times": ["rev-vdW-DF2 single points on a crystal at several volumes in VASP (1 atoms): 359 s on 16 vCPUs (AMD EPYC).", "RPBE single points on a crystal at several volumes in VASP (1 atoms): 35 s on 16 vCPUs (AMD EPYC).", "BEEF-vdW single points on a crystal at several volumes in VASP (1 atoms): 226 s on 16 vCPUs (Intel Xeon).", "r²SCAN+rVV10 single points on a crystal at several volumes in VASP (1 atoms): 80 s on 16 vCPUs (AMD EPYC).", "a search with the learned potential PET-MAD, 5 runs (48 to 49 atoms): 16 to 3,836 s each on 16 vCPUs (AMD EPYC, Intel Xeon).", "rev-vdW-DF2 relaxation of a slab in VASP, with the learned potential PET-MAD choosing the steps, 9 runs (48 to 49 atoms): 296 to 2,242 s each on 16 vCPUs (AMD EPYC, Intel Xeon).", "rev-vdW-DF2 single point on a slab in VASP, with Bader's charges by critic2, 5 runs (48 to 49 atoms): 320 to 738 s each on 16 vCPUs (AMD EPYC, Intel Xeon).", "RPBE, BEEF-vdW and r²SCAN+rVV10 single points on a slab in VASP, 5 runs (48 to 49 atoms): 2,037 to 3,690 s each on 16 vCPUs (AMD EPYC, Intel Xeon).", "rev-vdW-DF2 test for spin in VASP (48 atoms): 1,022 s on 16 vCPUs (AMD EPYC).", "rev-vdW-DF2 test for spin, force constants of a guest, and single point without it in VASP, 4 runs (49 atoms): 883 to 1,889 s each on 16 vCPUs (AMD EPYC, Intel Xeon).", "rev-vdW-DF2 band between two minima in VASP, with the learned potential PET-MAD choosing the steps, 3 runs (49 atoms): 946 to 3,377 s each on 32 vCPUs (AMD EPYC, Intel Xeon).", "rev-vdW-DF2 search for a saddle in VASP, with the learned potential PET-MAD choosing the steps, 6 runs (49 atoms): 1,306 to 2,033 s each on 16 vCPUs (AMD EPYC, Intel Xeon).", "rev-vdW-DF2 relaxations from a saddle's two sides in VASP, with the learned potential PET-MAD choosing the steps, 2 runs (49 atoms): 3,017 to 3,894 s each on 16 vCPUs (AMD EPYC).", "rev-vdW-DF2 relaxation of a molecule, and its single points in four functionals, in VASP, 2 runs (2 to 4 atoms): 132 to 462 s each on 16 vCPUs (AMD EPYC)."]}